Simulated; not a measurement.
{"formula": "Sc2Pd5Ge", "space_group": "Pbam", "property": "Bader charges", "method": {"name": "r²SCAN, with Bader's analysis of the density", "program": "our DFT code", "known_error": "In our tests on over 100 crystals, our DFT code's and VASP's mean charges of an element differed by 0.01 e in the median, and by about 0.3 e at most, in perchlorates, where our DFT code's match a calculation with all the electrons."}, "notes": ["A Bader charge is not an oxidation state: in a salt it's usually smaller, and in an alloy it also counts how the atoms share the space.", "Our own script averages the atoms' charges, and gives any maximum of the density on a bond between two like atoms of a non-metal or metalloid to those atoms.", "Electrons between the atoms, as in an electride, count as an atom's unless the density has a maximum there."], "values": {"mean_charges_e": {"Sc": 1.66, "Pd": -0.67, "Ge": 0.02}, "mean_basin_volumes_Å3": {"Sc": 9.9, "Pd": 18.3, "Ge": 15.6}}, "structure": {"cell": {"a": 5.643, "b": 11.116, "c": 4.049}, "sites": [["Sc", "4g", 0.1903, 0.1391, 0], ["Pd", "2b", 0, 0, 0.5], ["Pd", "4g", 0.1915, 0.3915, 0], ["Pd", "4h", 0.0636, 0.7482, 0.5], ["Ge", "2d", 0, 0.5, 0.5]], "relaxed_in": "r²SCAN", "starting_structure": "a calculated one from the Alexandria database"}, "ground_state": {"method": "r²SCAN", "program": "our DFT code", "energy_above_hull_meV_per_atom": 57, "magnetic_order": "none"}, "run_times": {"this_property": ["Our DFT code, r²SCAN single point with Bader charges (16 atoms, 378 k-points): 32 s on 16 vCPUs (Intel Xeon)."]}}